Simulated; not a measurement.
{"film": "amorphous In–Ga oxide (In:Ga = 3:1)", "defect": "one added F", "series": "Added F atoms in amorphous In–Ga oxide (In:Ga = 3:1), from site to site", "method": "Plane-wave PAW DFT in our DFT code, at the one k-point (¼, ¼, ¼) and at the film's own fixed lattice. r²SCAN found the structures, with the middle of a smooth cutoff at 330 eV in the searches and then at 540 eV. HSE06, DD-PBE0 and HISS are single points at those structures, at 510 eV. DD-PBE0 has 1/ε∞ = 0.255 of exact exchange, by the film's calculated ε∞, and HISS is a double range-separated hybrid. An even number of electrons was relaxed without spin, and then tested for a lower magnetic state in r²SCAN, but not in the hybrids. \"HSE06, relaxed\" is no single point, but has each structure converged again in HSE06. At each charge DFT relaxed starting structures about the site. Where a first round of those gave a form of the wanted sort, with an even number of electrons, a learned potential proposed more. The lowest form of that sort was taken, which needn't be the lowest in the cell. Where hops were searched, it then settled, step by step, into any lower minimum that it reaches with its charge kept, either over less than 0.2 eV or, if that minimum is no hop away, by a way no higher than its lowest hop. The film wasn't annealed about it. Only the ion F⁻ was searched, between the film's atoms or in the place of an O that it pushes out. The first starts lay within about 3.5 Å of the chosen O, and were followed wherever they relaxed to. A formation energy has the Fermi level at the same method's conduction edge, counts F from ½F₂ at rest, and has Kumagai and Oba's correction for a charge's images. The edges are from a 2×2×2 mesh through Γ. Electrons that spread over more than a quarter of the atoms are the band's, and give no value. Atoms' charges and spins, lengths and harmonic wavenumbers are r²SCAN's, the last with all but the defect's own atoms held. A free energy adds the ideal gases, those atoms' modes and an O₂'s spin states, less the chosen O's three modes for each O of the film that those atoms include or replace, and no other change in the film's vibrations or edges. To see whether the glass itself had relaxed, each of r²SCAN's forms was undone and relaxed, which can miss a gain. A form one hop away wasn't, and may include one. It's the end of a hop that was recorded, and others may end lower. In, Ga and Zn count as bonded to O, F or N within 2.65, 2.35 and 2.5 Å, and to Cl within 0.35 more. Two anions are bonded within 2.1 Å, or 2.3 with Cl. A metal's count of O leaves out an added O₂. Its bond to O is broken or made if it passes that length by 0.15 Å on both sides. Coordinates are in Å from the middle of the defect's anions, or from the O that has most of a lone hole, as are a form's distances to the chosen site and to other forms. The film's change leaves out any atom that is added or taken out, with its bonds.", "film's_making": "The film is modelled by 8 cubic, periodic and stoichiometric cells of 180 atoms, with no surface and no hydrogen of their own. A learned potential cooled each from a melt, at 10 K/ps from 1,900 to 700 K, at no pressure. r²SCAN relaxed the cells to zero pressure, though a cube keeps a shear stress of about 1 GPa, and aged them: it put a vacancy (neutral, and +2) or a proton at each O, or a hydride beside each metal atom, relaxed, undid that and relaxed again, and kept any form that was over 0.04 eV lower with no O–O or metal–metal bond. A wider search can still find lower ones. A sputtered or ALD film isn't made so, and its structure may differ.", "known_errors": "At 30 sites of ten such defects in three compositions, r²SCAN's search was repeated with up to twice the starts and other random shakes. Of their 55 forms, 51 kept their energy within 0.05 eV. The other four differed by 0.3 to 0.5 eV (20 to 35% of r²SCAN's mean gap), two each way, so a search can miss a lower form. In cells four times as large, relaxed again in r²SCAN at the lower cutoff and with no new search, 55 formation energies moved by 0.13 eV, and 39 levels by 0.12 (root mean squares; both about 9% of that gap). Those of charged added O, of two holes and of two trapped electrons moved by up to 0.5. At the same structures, 16 r²SCAN levels differed in VASP by 0.04 eV, and 47 formation energies by 0.08 (root mean squares; 3 and 6% of that gap).", "lab_check": "No energy or level of this defect in an amorphous film was compared with a measurement, so those and their trends with composition are unchecked. In crystals, the enthalpies of making ZnF₂ and GaF₃ from their metals' oxides and F₂, with O₂ given off, were compared with measured ones, at 298 K and with r²SCAN's harmonic modes. HSE06's were 2.5% off (0.05 eV for each F; a root mean square), within our bar of 0.2 eV, r²SCAN's and DD-PBE0's 3%, and HISS's 6%. HSE06's gap of amorphous InGaZnO₄ is 21% under measured ones, and DD-PBE0's and HISS's are 8 to 9% over.", "cell": {"atoms": "In54 Ga18 O108", "side_Å": 13.27, "film's_density_g/cm³": 6.51}, "site": "cell 1, site 102, an O that was chosen at random, apart from its cell's others", "cell's_gap_eV": {"r²SCAN": 1.26, "HSE06": 2.26, "DD-PBE0": 3.0, "HISS": 3.22, "HSE06, relaxed": 2.33}, "calculated_static_permittivity_in_the_correction": 15.0, "charges": [{"charge": "−1", "starting_structures": "54", "it_is": "a fluoride ion", "its_anions": [{"atom": "F", "its_metals_(and_how_many_O_each_has)": "In at 2.06 Å (4 O), In at 2.17 Å (5 O)", "Bader_charge_e": -0.77}], "from_the_chosen_site_Å": 2.94, "film's_change": {"furthest_move": "O by 2.22 Å", "move_over_0.5_Å": "9 O and 2 In", "bonds_broken": "7 In–O", "bonds_made": "8 In–O and 1 Ga–O"}, "atoms_within_3.5_Å_xyz": "F 0.00 0.00 0.00; In 1.13 -0.56 -1.63; In 1.06 -0.89 1.67; O 0.27 0.92 2.57; O 1.63 2.31 0.30; O -0.58 -1.71 -2.21; O 2.84 -0.24 0.75; O 1.38 -2.62 0.25; O -2.49 -1.54 0.53; O -2.46 1.24 1.30; O 0.20 0.73 -3.04; Ga -3.16 -0.17 -0.48; In -1.84 2.73 -0.13; O -2.63 1.29 -1.54; Ga 0.71 2.66 1.91; O -0.25 -2.26 2.58; Ga -1.58 0.89 2.93", "its_own_atoms'_wavenumbers_cm⁻¹": [426, 308, 186], "formation_energy_eV": {"r²SCAN": -2.88, "HSE06": -2.88, "DD-PBE0": -3.23, "HISS": -3.71, "HSE06, relaxed": -2.89}, "of_which_the_images'_correction_in_r²SCAN_eV": 0.05, "to_add_for_a_free_energy_eV": {"against": "1 bar of F₂"}}], "notes": ["At charge −1, this is the form into which it settled while its hops were searched, 0.15 eV under the first search's lowest in r²SCAN.", "At charge −1, the film doesn't go back once the defect is undone, but in r²SCAN stays 0.06 eV over where it began."], "note_on_the_runs": "A run of rough relaxations has up to four, with the time of all and the steps of the longest.", "run_times": ["rough r²SCAN relaxations of a search, in our DFT code, 19 runs (180 to 181 atoms): 119 to 2,898 s each on 4 vCPUs (AMD EPYC, Intel Xeon).", "relaxations with a learned potential, and not DFT (181 atoms): 8 s on one shared H100.", "r²SCAN relaxation and single point, in our DFT code, 3 runs (180 to 181 atoms): 202 to 321 s each on 8 vCPUs (AMD EPYC, Intel Xeon).", "single points in HSE06, DD-PBE0, HISS, with the search for lower states, in our DFT code, 2 runs (181 atoms): 56 to 58 s each on one H100.", "HSE06 relaxation and single point, in our DFT code, 2 runs (181 atoms): 25 to 34 s each on one H100.", "r²SCAN force constants by finite differences, in our DFT code, 3 runs (180 to 181 atoms): 252 to 721 s each on 8 vCPUs (AMD EPYC, Intel Xeon).", "the molecule F₂ in each method, with its modes, in our DFT code (2 atoms): 210 s on 8 vCPUs (AMD EPYC 9755).", "rough r²SCAN relaxations of a search, in our DFT code (180 atoms): 10 s on one H200.", "r²SCAN relaxation and single point, in our DFT code (180 atoms): 19 s on one H200.", "single points in HSE06, DD-PBE0, HISS, with the search for lower states, in our DFT code (180 atoms): 48 s on one H200.", "HSE06 relaxation and single point, in our DFT code (180 atoms): 31 s on one H200.", "single points in r²SCAN, HSE06, DD-PBE0, HISS, with the search for lower states, in our DFT code (180 atoms): 139 s on one H200.", "single points in HSE06, with the search for lower states, in our DFT code (180 atoms): 42 s on one H200."]}